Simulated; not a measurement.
{"material": "Pm-3m HfIr₃(100) on I4₁/amd YSi₂(001)", "family": "joints between two conductors", "design": {"substrate": "YSi2", "film": "HfIr3", "fit": 1}, "method": "One abrupt interface between two stoichiometric slabs in vacuum, at 0 K, with the film strained to the substrate. Indices are on the axes of each space group's standard setting. Each crystal was relaxed beforehand in r²SCAN+rVV10 in VASP. The learned potential PET-MAD ranked its faces and endings, and with D3 chose the arrangement, and but for magnetic metals and some other magnets set the film's thinning and inner displacements and each slab's far face, which DFT holds as they are. r²SCAN+rVV10 in our DFT code (PAW, 480 eV, dipole correction) relaxed up to 6 Å on each side of the interface, and the same atoms of each slab alone, for up to three pairs of endings. The values are those of the pair with the highest work of separation less the cost of its two cuts, which is the potential's less what the bare slabs gain in DFT.", "check_against_measurements": {"summary": "The works were compared with published values for 30 pairs. The 6 pairs of solid elements, whose values rest on estimated surface energies, were 0.27 J/m² off (root mean square), but the 24 of a metal on a carbide, nitride or boride, mostly measured as liquid drops and then raised by 28% (the median by which the solid metals' calculated surface energies exceed their liquids' measured surface tensions), were 1.3 J/m² too high on average, and their differences hardly beat predicting none (1.15 against 1.26 J/m²). The work functions of 41 faces, nearly all of elements, were 0.31 eV off, and 0.11 eV too low on average. Works between other compounds, and the distance, are unchecked. About a fifth of the library was added after this comparison: most of its magnets, ordered alloys and semimetals, every crystal of over 24 atoms, and those with Pr, Nd or a noble gas.", "properties": {"work of separation": {"bar": "missed, with an error in a change of 1.18 J/m², against a bar of 0.45 and 1.44 for predicting no change", "least_change_taken_as_resolved": "1.45 J/m²"}, "contact potential": {"bar": "missed, with an error in a change of 0.41 eV, against a bar of 0.30 and 0.82 for predicting no change", "least_change_taken_as_resolved": "0.45 eV"}}}, "warnings": ["Nothing tests how far the two crystals would react in time, or whether this interface could be grown. Other faces, endings or oxygen contents can give very different values."], "substrate": {"formula": "YSi2", "space_group": "I4_1/amd", "lattice_lengths_A": [3.953, 3.953, 14.593], "face": "(001)", "cells_in_the_ending": 1, "outer_planes_before_relaxing": "Si, Y at 1.2 Å, Si at 2.4 Å", "on_the_relaxed_bare_face": "each element's outermost atom lies at a depth of 0.0 Å for Si and 1.1 Å for Y", "bare_work_function_eV": 4.48}, "film": {"formula": "HfIr3", "space_group": "Pm-3m", "lattice_lengths_A": [3.926, 3.926, 3.926], "face": "(100)", "cells_in_the_ending": 1, "outer_planes_before_relaxing": "Ir₂, HfIr at 2.0 Å", "on_the_relaxed_bare_face": "each element's outermost atom lies at a depth of 0.0 Å for Ir and 1.9 Å for Hf", "note": "The lattice lengths are the unstrained crystal's, and the bare levels the strained film's.", "bare_work_function_eV": 5.17}, "fit": "1 cell of HfIr₃(100) on 1 of YSi₂(001), with [001] along [010], in 15.6 Å² and 24 atoms; the film is strained by +0.7% and +0.7% in the plane and −0.4% along its normal", "values": {"work_of_separation_J_per_m2": 6.69, "shortest_distance_across_A": 2.33, "contact_potential_eV": 0.69}, "standard_errors": {}, "definitions": {"work_of_separation_J_per_m2": "The energy to part the interface into two relaxed slabs, with the film still strained.", "shortest_distance_across_A": "The shortest distance between an atom of the substrate and one of the film.", "contact_potential_eV": "The film's work function less the substrate's, on the bare faces that join."}, "search": ["the learned potential PET-MAD, with D3's dispersion, relaxed 32 placings of 2 pairs of endings, and has a work of separation of 6.91 J/m² for this one", "YSi₂ ends, before relaxing and in one cell of its face, in Si, Y at 1.2 Å, Si at 2.4 Å", "HfIr₃ ends, before relaxing and in one cell of its face, in Ir₂, HfIr at 2.0 Å"], "other_endings": [], "bonding": "shortest distance across 2.33 Å (Ir–Si, the film's atom first); contacts within 1.17 times their covalent radii and 0.7 Å of both atoms' shortest: Ir–Si 25.6 per nm² at 2.33–2.34 Å", "structure": {"cell_A": [[3.953, 0.0, 0.0], [0.0, 3.953, 0.0], [0.0, 0.0, 38.4]], "symbols": "Si Y Si Si Y Si Si Y Si Si Y Si Hf Ir Ir Ir Hf Ir Ir Ir Hf Ir Ir Ir", "substrate_atoms": 12, "positions_from_the_learned_potential_A": [[1.98, 3.95, 7.2], [0.0, 1.97, 8.3], [1.98, 3.95, 9.49], [1.98, 1.97, 10.74], [3.95, 3.95, 11.93], [1.98, 1.98, 13.05], [0.0, 1.98, 14.3], [1.98, 0.0, 15.44], [0.0, 1.98, 16.63], [3.95, 3.95, 17.81], [1.97, 1.98, 19.05], [3.95, 0.0, 20.15], [1.97, 1.98, 31.2], [3.95, 0.0, 31.19], [3.95, 1.98, 29.3], [1.98, 0.0, 29.3], [1.97, 1.98, 27.29], [3.95, 0.0, 27.33], [3.95, 1.98, 25.36], [1.97, 0.0, 25.36], [1.97, 1.98, 23.41], [3.95, 0.0, 23.41], [3.95, 1.98, 21.41], [1.97, 0.0, 21.42]], "relaxed_positions_A": [[1.98, 3.95, 7.2], [0.0, 1.97, 8.3], [1.98, 3.95, 9.49], [1.98, 1.97, 10.74], [3.95, 3.95, 11.93], [1.98, 1.98, 13.05], [0.0, 1.98, 14.3], [1.98, 0.0, 15.49], [-0.0, 1.98, 16.65], [3.95, 3.95, 17.92], [1.97, 1.98, 19.18], [3.95, 0.0, 20.3], [1.97, 1.98, 31.3], [3.95, -0.0, 31.3], [3.95, 1.98, 29.4], [1.98, -0.0, 29.4], [1.97, 1.98, 27.4], [3.95, 0.0, 27.44], [3.95, 1.98, 25.48], [1.97, 0.0, 25.48], [1.97, 1.98, 23.53], [3.95, 0.0, 23.52], [3.95, 1.98, 21.54], [1.97, 0.0, 21.55]], "largest_force_eV_per_A": 0.022}, "run_times": ["structure search with the learned potential PET-MAD and D3 (24 atoms): 122 s on 16 vCPUs (AMD EPYC).", "r²SCAN+rVV10 relaxation of a slab in our DFT code, 3 runs (12 to 24 atoms): 14 to 73 s each on 16 vCPUs (AMD EPYC, Intel Xeon).", "r²SCAN+rVV10 single point of a slab in our DFT code, 3 runs (12 to 24 atoms): 5 to 25 s each on 16 vCPUs (AMD EPYC)."]}